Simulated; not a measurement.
{"material": "amorphous SiO₂/largely crystalline HfO₂ with an oxide layer of 75% Pa and 25% In", "family": "dipole layers between amorphous silica and largely crystalline hafnia", "design": {"dopant": "In", "codopant": "Pa", "share": 75}, "added_cations_1e14_per_cm2": {"In": 1.81, "Pa": 5.44}, "method": "Learned potentials made this structure. NEP89 quenched the two films, and PET-MAD relaxed them, and then, with every mass set to 25 u, melted the middle of the stack at 5000 K, held it at 3200 K for 4.5 ps, cooled it to 1400 K in 9 ps and then to 100 K, and relaxed it. r²SCAN at 500 eV (PAW, Γ point, dipole correction) then relaxed it for up to 12 steps, towards 0.12 eV/Å. Atoms tagged 0 stayed where the potentials put them, and those tagged 2 moved as one body. The undoped stacks' and crystalline oxides' values were calculated beforehand in the DFT code, with the same PAW files. A threshold shift is the vacuum step of a blank, which is the same stack with a layer of HfO₂, less this stack's.", "check_against_measurements": "This method missed its check: for six elements, differences between mean shifts were 0.32 V off, where 0.25 was allowed and predicting no change gives 0.44. That supports a large change's direction, and not its size. The other quantities are unchecked. No measured shift was compared for In. No measured shift was compared for Pa.", "limits": "There is no silicon channel, gate metal or fixed charge, and the layer was put at the interface by hand. The potentials have no explicit long-range electrostatics. PET-MAD's energies favour large dipoles more than r²SCAN's do, so it probably exaggerates differences between layers. The slab's free faces can set its gap. The melt's height is fixed by an assumed volume for each oxide, which the added thickness mostly repeats.", "note": "This is one small glass. Its step scatters from glass to glass by 0.6 to 1.2 V, depending on the layer, so only the mean of many is a prediction. A state's shares are as the DFT code divides it among the atoms, and another division would give other shares.", "zero_of_the_shifts": "The blank only adds HfO₂ to HfO₂, which should shift nothing, yet its vacuum step lies 0.26 ± 0.05 V from that of the stack with no layer, for an unknown cause. So the zero of these shifts is unsure by about that much, and those from the blank were mostly more negative than the measured ones. This layer's mean shift is negative from the blank and positive from the stack with no layer, so the calculation doesn't show which way it moves a threshold.", "threshold_shift_of_all_cells_V": {"mean": -0.176, "standard_error": 0.06, "cells": 127, "mean_from_the_stack_with_no_layer": 0.085}, "r2SCAN": {"vacuum_step_hafnia_less_silica_eV": -1.784, "slab_gap_eV": 3.243, "highest_filled_state_shares": {"O": 0.92, "Si": 0.02, "Hf": 0.01, "Pa": 0.04, "In": 0.01}, "lowest_empty_state_shares": {"O": 0.13, "Si": 0.0, "Hf": 0.02, "Pa": 0.85, "In": 0.0}, "threshold_shift_V": -0.057, "largest_force_left_eV_per_angstrom": 0.903, "dopants": {"In": {"effective_coordination_number": 3.98, "oxygen_bond_angstrom": 2.057, "share_of_its_oxygens_on_Si": 0.5, "share_of_its_oxygens_on_Hf": 0.5}, "Pa": {"effective_coordination_number": 5.76, "oxygen_bond_angstrom": 2.199, "share_of_its_oxygens_on_Si": 0.19, "share_of_its_oxygens_on_Hf": 0.69}}, "Si_O_Si_bridges": 44, "oxygens_on_one_Si": 8, "O_O_bonds": 0}, "structure_from_the_learned_potentials": {"cell_angstrom": [10.5, 10.5, 30.0], "elements": "O Si O Si O O Si Si O Si O Si O O O O Si O O O O Si Si O O O Si O O O O O Si O O O O Si O O O O Si O O Si Si Si O O O Si O O Si O O O O O O Si Si O O O O O Si Si Si Si O Hf O O Hf O O O Hf Hf O O O Hf O Hf O Hf O O Hf O O O O Hf O O O O O Hf Hf O O Hf Hf O O Hf Hf O Hf O O Hf O O O O O O O O Hf O Hf O Hf O O O O O O Hf O O O Hf Hf Hf O O Pa O O Pa Pa O O O O O Pa O In O O O O O Pa Pa O O In O", "tags": "00111000011111000101011110011001010101110110101111110011011000000000001111222222211212111121222212111111212122222222212111122221112212121111211111111111111111111111111111", "positions_angstrom": [[10.264, 2.8, 5.64], [2.263, 7.018, 7.184], [5.262, 5.472, 12.579], [7.68, 0.225, 12.343], [4.036, 6.856, 10.824], [3.798, 2.827, 8.429], [10.419, 5.594, 7.679], [8.931, 3.667, 6.148], [3.517, 6.931, 6.181], [6.104, 6.712, 13.254], [5.384, 1.77, 10.166], [4.039, 2.66, 10.007], [8.84, 4.246, 12.078], [4.826, 9.827, 10.864], [2.628, 7.058, 8.764], [5.298, 7.05, 8.005], [6.586, 6.3, 8.597], [0.401, 2.704, 11.878], [7.691, 7.498, 8.662], [8.933, 6.529, 10.817], [1.378, 5.684, 7.001], [1.572, 1.597, 11.757], [5.105, 9.56, 12.438], [9.037, 2.482, 10.077], [0.832, 0.263, 11.221], [4.754, 1.205, 6.487], [3.985, 2.627, 6.824], [7.326, 0.025, 10.731], [2.201, 1.519, 13.277], [5.816, 10.239, 8.458], [1.142, 0.468, 6.27], [5.847, 8.135, 12.586], [9.658, 3.0, 8.71], [6.155, 0.195, 13.022], [2.437, 2.69, 6.276], [1.65, 1.882, 15.731], [10.167, 6.987, 8.456], [8.946, 5.857, 12.297], [4.232, 4.126, 10.636], [3.852, 5.278, 16.51], [7.506, 3.908, 5.362], [1.816, 8.464, 10.769], [5.875, 0.221, 10.008], [3.308, 9.922, 7.58], [9.275, 3.642, 17.057], [5.055, 7.336, 6.417], [0.725, 9.514, 10.197], [9.094, 7.511, 9.558], [6.262, 5.712, 10.075], [8.458, 1.648, 12.47], [9.705, 8.906, 10.122], [4.928, 5.525, 10.98], [1.452, 8.335, 6.676], [1.031, 9.946, 8.676], [2.483, 7.038, 10.369], [2.757, 1.992, 10.729], [5.306, 8.948, 6.194], [1.687, 5.878, 11.13], [7.616, 6.283, 13.097], [5.923, 6.235, 5.552], [10.247, 4.506, 8.862], [1.723, 9.815, 7.254], [6.281, 4.722, 6.123], [6.855, 5.044, 7.612], [4.933, 3.802, 6.195], [8.547, 2.899, 7.531], [9.44, 5.187, 6.458], [0.447, 2.175, 8.124], [0.943, 2.064, 6.555], [4.836, 10.209, 7.152], [2.364, 2.693, 14.49], [9.295, 2.772, 11.66], [2.477, 4.762, 18.883], [7.363, 9.365, 19.037], [0.487, 6.323, 24.575], [0.482, 8.765, 24.636], [9.236, 2.377, 24.213], [2.232, 6.372, 22.616], [3.982, 6.322, 24.573], [2.234, 1.125, 22.632], [2.232, 7.618, 24.205], [5.487, 1.119, 20.514], [7.403, 0.207, 20.771], [9.233, 9.097, 22.823], [8.849, 2.854, 20.018], [5.735, 2.377, 24.214], [3.933, 10.395, 21.055], [4.035, 8.75, 18.616], [2.294, 7.457, 18.387], [0.512, 9.007, 18.288], [5.73, 6.376, 22.615], [1.813, 4.116, 14.091], [0.486, 4.96, 23.098], [2.233, 3.843, 22.816], [7.484, 8.765, 24.638], [0.484, 3.522, 24.632], [8.219, 7.382, 15.54], [9.233, 7.621, 24.206], [7.51, 1.495, 17.922], [9.288, 9.958, 19.124], [7.674, 7.864, 20.438], [2.498, 7.287, 14.455], [0.619, 1.649, 19.198], [9.23, 6.482, 20.503], [3.984, 10.212, 23.114], [4.419, 0.118, 15.859], [9.236, 6.373, 22.619], [4.271, 3.911, 19.069], [7.485, 10.213, 23.116], [5.735, 3.848, 22.819], [7.485, 1.08, 24.591], [2.234, 2.375, 24.214], [0.484, 10.212, 23.115], [9.237, 3.843, 22.814], [7.487, 4.959, 23.095], [0.487, 1.078, 24.591], [3.982, 8.763, 24.634], [9.417, 1.016, 20.415], [3.985, 1.077, 24.59], [6.067, 2.924, 19.985], [5.265, 3.045, 17.412], [10.286, 10.475, 16.806], [9.713, 7.82, 17.453], [5.735, 9.101, 22.826], [7.487, 3.522, 24.629], [5.734, 1.129, 22.632], [5.733, 7.619, 24.205], [0.396, 5.227, 20.976], [6.341, 7.392, 16.541], [0.518, 10.464, 21.089], [3.983, 4.959, 23.097], [2.233, 9.098, 22.823], [7.506, 5.287, 20.993], [9.235, 1.124, 22.633], [5.76, 5.248, 18.93], [7.482, 6.325, 24.569], [0.617, 9.647, 14.12], [2.196, 0.856, 20.341], [5.487, 10.327, 18.897], [3.96, 2.789, 14.771], [3.983, 3.52, 24.63], [2.426, 6.739, 16.366], [9.293, 5.963, 16.725], [5.922, 6.522, 20.426], [4.084, 7.614, 20.277], [5.594, 6.689, 14.781], [2.163, 6.288, 20.277], [8.092, 0.627, 15.25], [7.05, 5.409, 16.679], [7.62, 3.645, 18.571], [9.207, 9.375, 15.179], [4.097, 5.08, 20.936], [10.1, 6.322, 13.292], [1.646, 8.765, 16.485], [2.399, 10.01, 18.869], [8.908, 5.641, 18.708], [2.486, 9.852, 14.876], [6.06, 7.759, 18.617], [1.569, 5.911, 13.172], [6.686, 2.88, 15.119], [4.323, 8.009, 16.77], [3.657, 2.184, 19.931], [3.708, 9.594, 13.204], [7.146, 9.301, 16.917], [5.32, 4.276, 15.518], [6.272, 0.987, 16.264], [0.311, 7.711, 20.027], [8.502, 9.56, 13.106], [0.113, 2.042, 17.14], [0.688, 5.818, 16.304]]}, "structure_after_r2SCAN": {"cell_angstrom": [10.5, 10.5, 30.0], "elements": "O Si O Si O O Si Si O Si O Si O O O O Si O O O O Si Si O O O Si O O O O O Si O O O O Si O O O O Si O O Si Si Si O O O Si O O Si O O O O O O Si Si O O O O O Si Si Si Si O Hf O O Hf O O O Hf Hf O O O Hf O Hf O Hf O O Hf O O O O Hf O O O O O Hf Hf O O Hf Hf O O Hf Hf O Hf O O Hf O O O O O O O O Hf O Hf O Hf O O O O O O Hf O O O Hf Hf Hf O O Pa O O Pa Pa O O O O O Pa O In O O O O O Pa Pa O O In O", "tags": "00111000011111000101011110011001010101110110101111110011011000000000001111222222211212111121222212111111212122222222212111122221112212121111211111111111111111111111111111", "positions_angstrom": [[10.264, 2.8, 5.64], [2.263, 7.018, 7.184], [5.341, 5.42, 12.577], [7.676, 0.224, 12.299], [3.974, 6.783, 10.886], [3.798, 2.827, 8.429], [10.419, 5.594, 7.679], [8.931, 3.667, 6.148], [3.517, 6.931, 6.181], [6.067, 6.72, 13.276], [5.329, 1.723, 10.204], [4.012, 2.638, 10.003], [8.731, 4.268, 12.164], [4.839, 9.766, 10.906], [2.628, 7.058, 8.764], [5.298, 7.05, 8.005], [6.586, 6.3, 8.597], [0.322, 2.755, 11.67], [7.691, 7.498, 8.662], [9.042, 6.468, 10.782], [1.378, 5.684, 7.001], [1.454, 1.614, 11.623], [5.015, 9.62, 12.513], [8.9, 2.561, 10.043], [0.735, 0.256, 11.175], [4.754, 1.205, 6.487], [3.985, 2.627, 6.824], [7.312, 0.024, 10.703], [1.983, 1.536, 13.188], [5.816, 10.239, 8.458], [1.142, 0.468, 6.27], [5.557, 8.148, 12.848], [9.658, 3.0, 8.71], [6.177, 0.174, 13.029], [2.437, 2.69, 6.276], [1.937, 2.056, 15.637], [10.167, 6.987, 8.456], [8.918, 5.893, 12.288], [4.215, 4.085, 10.676], [4.081, 4.974, 16.469], [7.506, 3.908, 5.362], [1.793, 8.452, 10.767], [5.845, 0.189, 10.016], [3.308, 9.922, 7.58], [9.59, 3.749, 16.786], [5.055, 7.336, 6.417], [0.695, 9.486, 10.176], [9.096, 7.496, 9.547], [6.238, 5.714, 10.073], [8.435, 1.659, 12.435], [9.675, 8.896, 10.113], [4.92, 5.486, 10.99], [1.452, 8.335, 6.676], [1.031, 9.946, 8.676], [2.449, 7.018, 10.353], [2.706, 1.968, 10.681], [5.306, 8.948, 6.194], [1.568, 5.855, 11.005], [7.591, 6.569, 12.883], [5.923, 6.235, 5.552], [10.247, 4.506, 8.862], [1.723, 9.815, 7.254], [6.281, 4.722, 6.123], [6.855, 5.044, 7.612], [4.933, 3.802, 6.195], [8.547, 2.899, 7.531], [9.44, 5.187, 6.458], [0.447, 2.175, 8.124], [0.943, 2.064, 6.555], [4.836, 10.209, 7.152], [2.231, 2.853, 14.22], [9.202, 2.824, 11.617], [2.615, 4.84, 18.644], [7.617, 9.478, 18.825], [0.688, 6.479, 24.206], [0.683, 8.92, 24.268], [9.438, 2.532, 23.845], [2.434, 6.528, 22.248], [4.184, 6.477, 24.205], [2.435, 1.28, 22.264], [2.434, 7.774, 23.837], [5.68, 1.331, 20.113], [7.612, 0.36, 20.442], [9.434, 9.253, 22.454], [9.05, 3.024, 19.708], [5.937, 2.532, 23.845], [4.161, 10.607, 20.686], [4.242, 8.876, 18.249], [2.498, 7.541, 18.131], [0.849, 9.02, 17.924], [5.932, 6.532, 22.247], [1.216, 4.021, 13.891], [0.687, 5.115, 22.729], [2.435, 3.998, 22.448], [7.686, 8.92, 24.27], [0.686, 3.677, 24.264], [8.304, 7.173, 15.489], [9.435, 7.776, 23.838], [7.802, 1.578, 17.765], [9.559, 10.019, 18.723], [7.956, 8.004, 20.204], [2.908, 6.761, 14.17], [0.803, 1.828, 18.91], [9.406, 6.577, 20.131], [4.185, 10.367, 22.746], [4.484, 0.139, 15.941], [9.438, 6.528, 22.251], [4.45, 4.07, 18.506], [7.686, 10.368, 22.748], [5.937, 4.003, 22.45], [7.686, 1.235, 24.222], [2.436, 2.53, 23.846], [0.685, 10.367, 22.746], [9.439, 3.998, 22.446], [7.689, 5.114, 22.727], [0.689, 1.233, 24.222], [4.183, 8.919, 24.266], [9.628, 1.14, 20.028], [4.186, 1.233, 24.221], [6.188, 3.178, 19.579], [5.5, 2.9, 17.027], [10.915, 10.542, 16.471], [10.248, 7.928, 16.725], [5.936, 9.257, 22.458], [7.689, 3.677, 24.26], [5.936, 1.284, 22.264], [5.934, 7.775, 23.837], [0.578, 5.371, 20.625], [6.6, 6.994, 16.679], [0.721, 10.61, 20.727], [4.185, 5.114, 22.729], [2.434, 9.253, 22.455], [7.677, 5.393, 20.569], [9.436, 1.279, 22.265], [5.976, 5.536, 18.379], [7.684, 6.48, 24.2], [0.694, 9.433, 14.094], [2.41, 1.024, 19.983], [5.729, 10.5, 18.532], [3.817, 3.173, 14.157], [4.185, 3.676, 24.262], [2.872, 6.658, 16.093], [9.692, 5.865, 16.295], [6.034, 6.634, 20.118], [4.216, 7.803, 19.974], [5.8, 6.423, 14.831], [2.365, 6.407, 19.938], [8.394, 0.553, 15.28], [7.275, 4.937, 16.315], [7.834, 3.781, 18.262], [9.292, 9.216, 15.028], [4.362, 5.266, 20.515], [10.041, 6.287, 13.384], [2.285, 8.754, 16.2], [2.584, 10.13, 18.557], [8.965, 5.94, 18.21], [2.399, 10.298, 14.912], [6.228, 7.979, 18.546], [1.53, 5.866, 13.034], [6.554, 2.438, 14.715], [4.676, 7.723, 16.663], [3.847, 2.327, 19.426], [3.637, 9.855, 13.274], [7.372, 9.173, 16.725], [5.482, 4.089, 15.122], [6.444, 0.856, 16.189], [0.465, 7.78, 19.608], [8.52, 9.548, 13.013], [0.267, 2.086, 16.902], [1.109, 5.766, 16.194]]}, "run_times": ["melt and quench of 2 cells with the learned potential PET-MAD, 64 runs (170 atoms): 4,447 to 6,312 s each on 4 vCPUs (AMD EPYC).", "r²SCAN relaxation, 128 runs (170 atoms): 335 to 3,341 s each on 16 vCPUs (AMD EPYC, Intel Xeon).", "HSE06 single point, 4 runs (170 atoms): 583 to 734 s each on 16 vCPUs (AMD EPYC)."]}